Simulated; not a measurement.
{"formula": "Pt2Ga2O7", "space_group": "Fd-3m", "property": "band gap", "method": {"name": "HSE06, without phonons or spin–orbit coupling, but for the values that name the coupling", "program": "dft", "known_error": "We have no test on such crystals, and in our tests on nine compounds of Pd, Pt or Ir without moments, none an oxide, fluoride or chloride, HSE06 missed the measured gap by 0.3 eV on average, either way."}, "notes": ["If this gap lies between the filled and the empty d levels of Pt, excitations within that shell can absorb light far below it.", "The change that spin–orbit coupling makes to the gap is from HSE06 made self-consistent with it."], "structure": {"origin_choice": 2, "cell": {"a": 9.664}, "sites": [["Pt", "16c", 0, 0, 0], ["Ga", "16d", 0.5, 0.5, 0.5], ["O", "8b", 0.375, 0.375, 0.375], ["O", "48f", 0.3523, 0.125, 0.125]], "relaxed_in": "r²SCAN", "starting_structure": "a calculated one from the Alexandria database"}, "values": {"band_gap_eV": 4.38, "gap_type": "direct", "valence_top_at": "Γ", "conduction_bottom_at": "Γ", "least_direct_gap_eV": 4.38, "band_gap_with_spin_orbit_eV": 4.25, "least_direct_gap_with_spin_orbit_eV": 4.25}, "ground_state": {"method": "r²SCAN", "program": "dft", "energy_above_hull_meV_per_atom": 107, "band_gap_eV": 3.17, "band_gap_with_spin_orbit_eV": 3.16, "magnetic_order": "none"}, "run_times": {"this_property": ["HSE06 single point with band energies, 2 runs (22 atoms): 11 s (16 k-points, bands at 1 k-point) and 15 s (3×3×3 k-mesh, bands at 3 k-points) on 16 vCPUs (AMD EPYC).", "HSE06+SOC single point with band energies (22 atoms, 16 k-points, bands at 1 k-point): 34 s on 32 vCPUs (AMD EPYC).", "Together these used 25 vCPU-minutes."]}}